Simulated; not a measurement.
{"formula": "SrAg5Ga7", "space_group": "Imm2", "property": "optical response and colour of a metal", "method": {"name": "r²SCAN", "program": "dft", "known_error": "In our tests on 21 metals, its reflectance near 633 nm missed the measured one by 4 percentage points in the median, but by 19 to 28 in copper, TiN and AuAl₂, and in an earlier test by 38 in VN."}, "notes": ["The spectrum is that of independent particles, without local fields or spin–orbit coupling. The free electrons' damping isn't calculated, but taken as 0.1 eV. The transitions between bands are smeared by 0.1 eV, and their lifetimes, which would smooth peaks and dips, are left out.", "A reflectance is a flat surface's at normal incidence, and the colour is that of its mirror reflection in daylight. They and ε are means over polarisations. The film is free-standing and has that mean ε, and the sunlight is AM1.5G. The sphere is far smaller than the wavelength, and a value for a range is a mean over photon energy.", "r²SCAN puts the filled d bands of Ag too high, so any transitions from them begin too low, in a true metal by some tenths of an eV.", "The lowest plasmon is taken as the first energy at which ε₁ rises through zero with an ε₂ under 2, or under 5 if that zero is sharp. The strongest peak of energy loss can lie far higher. Over 8 eV ε₁ often grazes zero, so the plasmon can be many eV wide, and another zero could have counted. Its energy hasn't been tested against measurement."], "structure": {"cell": {"a": 5.626, "b": 9.343, "c": 9.199}, "sites": [["Sr", "2a", 0, 0, 0], ["Ag", "2b", 0, 0.5, 0.2916], ["Ag", "8e", 0.2485, 0.2554, 0.7437], ["Ga", "2a", 0, 0, 0.3587], ["Ga", "2a", 0, 0, 0.6432], ["Ga", "2b", 0, 0.5, 0.7375], ["Ga", "4d", 0, 0.2803, 0.4923], ["Ga", "4d", 0, 0.3565, 0.0067]], "relaxed_in": "r²SCAN", "starting_structure": "a calculated one from the Alexandria database"}, "values": {"unscreened_plasma_energy_of_free_electrons_eV": 4.64, "least_unscreened_plasma_energy_over_polarisations_eV": 4.35, "polarisation_of_plasmon_and_onset": "along a", "lowest_plasmon_eV": 11.88, "interband_onset_eV": null, "reflectance_percent": {"450 nm": 69, "550 nm": 71, "633 nm": 72, "650 nm": 73}, "permittivity_at_633_nm": {"ε1": -18, "ε2": 25}, "interband_ε2": {"0.5 eV": 123, "0.75 eV": 89, "1 eV": 72, "1.25 eV": 48, "1.5 eV": 40, "2 eV": 24, "3 eV": 13, "5 eV": 3.8}, "plasmonic_quality_−ε1/ε2_at_633_nm": 0.7, "colour_CIELAB": {"L*": 87, "a*": 0, "b*": 1, "C*": 1}, "sunlight_absorbed_by_an_opaque_piece_percent": 26, "daylight_through_a_10_nm_film_percent": 17, "width_of_hyperbolic_range_eV": 0.0, "absorption_of_a_small_sphere_in_water_um2_per_um3": {"400 to 700 nm": 11, "700 to 1350 nm": 2.7}, "mean_interband_ε2_from_800_to_2500_nm": 71}, "ground_state": {"method": "r²SCAN", "program": "dft", "energy_above_hull_meV_per_atom": 79, "magnetic_order": "none"}, "notes_on_the_results": {"notes": ["The free electrons' plasma energy is 4.64 eV (4.9 along a, 4.6 along b and 4.4 along c). The plasmon is given for light polarised along a, where the crystal conducts best. With the transitions between bands, the lowest plasmon lies at 11.88 eV, where that polarisation's ε₁ rises through zero and ε₂, with the free electrons' part, is 1.0.", "For light polarised along a, the ε₂ of the transitions between bands is already over 1 at 0.3 eV, the lowest energy that is looked at, so no onset is given. A clear window, in which it stays under 1 just above the plasmon, is looked for only where the plasmon lies under 5 eV.", "At 633 nm, depending on the polarisation, it reflects 74% along a, 73% along b and 70% along c, a contrast of 4 points.", "The absorption of a small sphere of it in water has no strong, clear peak between 0.5 and 5 eV, but rises to 133 μm² per μm³ by 5 eV. The sphere's plasmon needs ε₁ near −3.5 and a small ε₂."]}, "run_times": {"this_property": ["r²SCAN single point with independent-particle optics (13 atoms, 256 k-points, 128-point k-mesh for the optics, 176 bands, k·p interpolation between the k-points): 3.9 min on 4 vCPUs (Intel Xeon)."]}}